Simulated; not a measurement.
{"formula": "Y5Ga3", "space_group": "P4/ncc", "property": "surface energy and work function", "of": {"face": "(1 0 1)", "termination": "Y, with half a plane of Ga at 0.52 Å, Y at 0.89 Å and 2 Ga at 1.36 Å beneath it as cut"}, "method": {"name": "r²SCAN on a slab", "program": "dft", "known_error": "In our r²SCAN tests on four faces of Fe and Ni, work functions were 0.25 to 1.0 eV too low, and Fe's mean surface energy matched measurement; other magnets' are untested."}, "notes": ["The slab was started in the crystal's magnetic order, and no other was tried at the face.", "The surface stress is rough: in our test on one face of a metal, it went from 0.8 to 1.9 N/m with the mesh and the thickness.", "The cut isn't flat, but goes round some atoms.", "The cut breaks 19.5 Y–Ga (3.03 to 3.80 Å) and 19.5 Y–Y (3.42 to 3.93 Å) bonds per nm², for the two new faces together.", "The slab is bare and stoichiometric. A learned potential (PET-OMat) chose its cut and starting positions, from which r²SCAN relaxed it. A reconstruction may have been missed, and no other thickness was tried."], "caution": "The crystal's structure or ground state is in some doubt; see the notes after the results.", "values": {"surface_energy_J_per_m2": 1.27, "work_function_eV": 3.37, "tensile_surface_stress_averaged_over_directions_N_per_m": 0.5, "outer_atoms_move_out_from_slab_middle_A": {"Y": -0.41}}, "structure": {"origin_choice": 2, "cell": {"a": 7.644, "c": 14.175}, "sites": [["Y", "4c", 0.25, 0.25, 0.2363], ["Y", "16g", 0.0878, 0.5726, 0.3961], ["Ga", "4c", 0.25, 0.25, 0.0044], ["Ga", "8f", 0.1282, 0.8718, 0.25]], "relaxed_in": "r²SCAN", "starting_structure": "a measured one from the Crystallography Open Database", "slab": {"atoms": 64, "thickness_A": 13.5, "surface_cell": {"a": 7.64, "b": 16.1, "gamma": 90.0}}}, "ground_state": {"method": "r²SCAN", "program": "dft", "energy_above_hull_meV_per_atom": 10, "magnetic_order": "ferromagnetic", "kind_of_order_is_decided_in_this_method": false}, "notes_on_the_results": {"notes": ["Another cut of this face gives 1.22 J/m².", "The remaining notes are on the crystal's structure and ground state.", "The magnetic order is undecided, since the lowest states are too close to rank with confidence. DFT often gives a metal weak moments that the real one lacks, so this one's may not be real."]}, "run_times": {"this_property": ["The learned potential PET-OMat, first guess at the structure, which DFT may not use (32 atoms): 10 s on 4 vCPUs (AMD EPYC).", "The learned potential PET-OMat, screening and relaxations of candidate slabs, 3 runs (at most 96 atoms): from 51 s (1 face) to 4.5 min (11 faces) on 16 vCPUs (Intel Xeon), summing to 6.2 min.", "r²SCAN relaxation in a fixed cell, 5 runs (spin-polarised, cell with vacuum): from 56 s (32 atoms, 25 k-points, 6 steps) to 19 min (64 atoms, 15 k-points, 6 steps) on 16 vCPUs, summing to 34 min.", "r²SCAN single point, 8 runs (spin-polarised): from 3.0 min (32 atoms, 64 k-points, cell with vacuum) to 29 min (64 atoms, 32 k-points, cell with vacuum) on 16 vCPUs, summing to 97 min.", "Together these used 37 vCPU-hours.", "These runs were for 5 cuts of its faces together."]}}